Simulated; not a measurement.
{"formula": "BaZn(CO3)F2", "space_group": "P6_3/m", "property": "Bader charges", "method": {"name": "r²SCAN, with Bader's analysis of the density", "program": "our DFT code", "known_error": "In our tests on over 100 crystals, our DFT code's and VASP's mean charges of an element differed by 0.01 e in the median, and by about 0.3 e at most, in perchlorates, where our DFT code's match a calculation with all the electrons."}, "notes": ["A Bader charge is not an oxidation state: in a salt it's usually smaller, and in an alloy it also counts how the atoms share the space.", "Our own script averages the atoms' charges, and gives any maximum of the density on a bond between two like atoms of a non-metal or metalloid to those atoms.", "The remaining notes are on the crystal's structure and ground state.", "The gap in r²SCAN is typically 20 to 30% too narrow, by our tests."], "structure": {"cell": {"a": 4.852, "c": 9.816}, "sites": [["Ba", "2b", 0, 0, 0], ["Zn", "2c", "1/3", "2/3", 0.25], ["C", "2d", "2/3", "1/3", 0.25], ["O", "6h", 0.3777, 0.1035, 0.25], ["F", "4f", "1/3", "2/3", 0.0457]], "relaxed_in": "r²SCAN", "starting_structure": "a measured one from the Crystallography Open Database"}, "values": {"mean_charges_e": {"Ba": 1.73, "Zn": 1.42, "C": 2.38, "O": -1.3, "F": -0.82}, "mean_basin_volumes_Å3": {"Ba": 22.8, "Zn": 9.1, "C": 2.8, "O": 12.6, "F": 13.8}}, "ground_state": {"method": "r²SCAN", "program": "our DFT code", "energy_above_hull_meV_per_atom": 0, "magnetic_order": "none"}, "run_times": {"this_property": ["Our DFT code, r²SCAN single point with Bader charges (16 atoms, 256 k-points): 10 s on 4 vCPUs (AMD EPYC)."]}}